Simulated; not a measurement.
{"material": "Fm-3m NiSi₂(111) on Fd-3m LaNi₂(111)", "family": "joints between two conductors", "design": {"substrate": "LaNi2", "film": "NiSi2", "fit": 1}, "method": "One abrupt interface between two stoichiometric slabs in vacuum, at 0 K, with the film strained to the substrate. Indices are on the axes of each space group's standard setting. Each crystal was relaxed beforehand in r²SCAN+rVV10 in VASP. The learned potential PET-MAD ranked its faces and endings, and with D3 chose the arrangement, and but for magnetic metals and some other magnets set the film's thinning and inner displacements and each slab's far face, which DFT holds as they are. r²SCAN+rVV10 in our DFT code (PAW, 480 eV, dipole correction) relaxed up to 6 Å on each side of the interface, and the same atoms of each slab alone, for up to three pairs of endings. The values are those of the pair with the highest work of separation less the cost of its two cuts, which is the potential's less what the bare slabs gain in DFT. That pair's bare substrate is then looked up in a table, made once beforehand, of the slabs that this library's calculations relaxed for the same cut of that face. The lowest in the same cell and on the same k-mesh is taken, unless one on another mesh, or in a smaller cell that tiles this one, is clearly lower. Any with more paired anions is passed over. The table's slab is run as it stands, in this cell and on this k-mesh, and here it's 0.27 J/m² lower than the search's own. So the work of separation, the substrate's bare levels and the contact potential are that slab's. The bare film is the search's own, and may not be its lowest.", "check_against_measurements": {"summary": "The works were compared with published values for 30 pairs. The 6 pairs of solid elements, whose values rest on estimated surface energies, were 0.27 J/m² off (root mean square), but the 24 of a metal on a carbide, nitride or boride, mostly measured as liquid drops and then raised by 28% (the median by which the solid metals' calculated surface energies exceed their liquids' measured surface tensions), were 1.3 J/m² too high on average, and their differences hardly beat predicting none (1.15 against 1.26 J/m²). The work functions of 41 faces, nearly all of elements, were 0.31 eV off, and 0.11 eV too low on average. Works between other compounds, and the distance, are unchecked. About a fifth of the library was added after this comparison: most of its magnets, ordered alloys and semimetals, every crystal of over 24 atoms, and those with Pr, Nd or a noble gas.", "properties": {"work of separation": {"bar": "missed, with an error in a change of 1.18 J/m², against a bar of 0.45 and 1.44 for predicting no change", "least_change_taken_as_resolved": "1.45 J/m²"}, "contact potential": {"bar": "missed, with an error in a change of 0.41 eV, against a bar of 0.30 and 0.82 for predicting no change", "least_change_taken_as_resolved": "0.45 eV"}}}, "warnings": ["Nothing tests how far the two crystals would react in time, or whether this interface could be grown. Other faces, endings or oxygen contents can give very different values."], "caution": "Some of these results are doubtful; see the notes after them.", "substrate": {"formula": "LaNi2", "space_group": "Fd-3m", "lattice_lengths_A": [7.277, 7.277, 7.277], "face": "(111)", "cells_in_the_ending": 1, "outer_planes_before_relaxing": "Ni, La at 0.5 Å, Ni₃ at 2.1 Å", "on_the_relaxed_bare_face": "each element's outermost atom lies at a depth of 0.0 Å for La and 0.6 Å for Ni", "bare_work_function_eV": 3.17}, "film": {"formula": "NiSi2", "space_group": "Fm-3m", "lattice_lengths_A": [5.375, 5.375, 5.375], "face": "(111)", "cells_in_the_ending": 1, "outer_planes_before_relaxing": "Si, Ni at 0.8 Å, Si at 1.6 Å", "on_the_relaxed_bare_face": "each element's outermost atom lies at a depth of 0.0 Å for Si and 0.7 Å for Ni", "note": "The lattice lengths are the unstrained crystal's, and the bare levels the strained film's.", "bare_work_function_eV": 4.79}, "fit": "7 cells of NiSi₂(111) on 4 of LaNi₂(111), with [3-1-2] along [10-1], in 91.7 Å² and 156 atoms; the film is strained by +2.4% and +2.4% in the plane and −1.3% along its normal", "values": {"work_of_separation_J_per_m2": null, "shortest_distance_across_A": 2.23, "contact_potential_eV": 1.62}, "standard_errors": {}, "definitions": {"work_of_separation_J_per_m2": "The energy to part the interface into two relaxed slabs, with the film still strained.", "shortest_distance_across_A": "The shortest distance between an atom of the substrate and one of the film.", "contact_potential_eV": "The film's work function less the substrate's, on the bare faces that join."}, "search": ["LaNi₂ ends, before relaxing and in one cell of its face, in Ni, La at 0.5 Å, Ni₃ at 2.1 Å", "NiSi₂ ends, before relaxing and in one cell of its face, in Si, Ni at 0.8 Å, Si at 1.6 Å"], "other_endings": ["with LaNi₂ ending in La, Ni₃ at 1.6 Å, the search's own cells rank 1.08 J/m² behind in the same DFT, and that pair was taken no further"], "bonding": "shortest distance across 2.23 Å (Si–Ni, the film's atom first); contacts within 1.17 times their covalent radii and 0.7 Å of both atoms' shortest: Si–Ni 15.3 per nm² at 2.23–2.70 Å, Ni–Ni 5.5 per nm² at 2.54–2.89 Å, Si–La 8.7 per nm² at 2.86–3.28 Å, Ni–La 6.5 per nm² at 2.94–3.25 Å", "structure": {"cell_A": [[10.291, 0.0, 0.0], [-5.145, 8.912, 0.0], [0.0, 0.0, 38.4]], "symbols": "La Ni Ni Ni La Ni La Ni Ni Ni La Ni La Ni Ni Ni La Ni La Ni Ni Ni La Ni La Ni Ni Ni La Ni La Ni Ni Ni La Ni La Ni Ni Ni La Ni La Ni Ni Ni La Ni La Ni Ni Ni La Ni La Ni Ni Ni La Ni La Ni Ni Ni La Ni La Ni Ni Ni La Ni Si Ni Si Si Ni Si Si Ni Si Si Ni Si Si Ni Si Si Ni Si Si Ni Si Si Ni Si Si Ni Si Si Ni Si Si Ni Si Si Ni Si Si Ni Si Si Ni Si Si Ni Si Si Ni Si Si Ni Si Si Ni Si Si Ni Si Si Ni Si Si Ni Si Si Ni Si Si Ni Si Si Ni Si Si Ni Si Si Ni Si Si Ni Si Si Ni Si", "substrate_atoms": 72, "positions_from_the_learned_potential_A": [[0.01, 0.01, 7.22], [1.28, 2.24, 8.75], [-1.26, 2.24, 8.75], [-2.56, 8.89, 8.75], [-5.14, 8.91, 10.33], [0.0, 2.97, 10.84], [2.57, 1.48, 11.34], [-1.29, 3.71, 12.91], [1.29, 3.71, 12.91], [0.0, 1.49, 12.91], [2.51, 1.44, 14.46], [5.13, 8.9, 14.94], [-0.03, 3.03, 15.74], [3.76, 0.74, 16.97], [1.21, 0.76, 16.99], [2.5, 3.05, 16.88], [-0.18, 2.9, 19.16], [2.4, 1.86, 18.87], [-2.56, 4.47, 7.22], [-1.3, 6.7, 8.75], [-3.83, 6.69, 8.75], [0.01, 4.44, 8.75], [-2.57, 4.45, 10.33], [-2.57, 7.42, 10.84], [0.0, 5.94, 11.34], [-3.86, 8.17, 12.91], [-1.29, 8.17, 12.91], [-2.57, 5.94, 12.91], [-0.04, 5.94, 14.49], [-2.52, 4.44, 14.98], [-2.5, 7.39, 15.75], [1.19, 5.28, 17.28], [-1.3, 5.25, 17.28], [-0.02, 7.49, 17.32], [-2.89, 7.81, 19.1], [-0.5, 5.96, 19.61], [5.16, 0.01, 7.22], [6.42, 2.24, 8.75], [3.89, 2.24, 8.75], [2.59, 8.89, 8.75], [0.01, 8.91, 10.33], [5.15, 2.97, 10.84], [7.72, 1.48, 11.34], [3.86, 3.71, 12.91], [6.43, 3.71, 12.91], [5.15, 1.49, 12.91], [7.77, 1.46, 14.5], [-0.01, 8.89, 14.98], [5.15, 2.99, 15.43], [9.04, 0.71, 17.0], [6.46, 0.67, 16.97], [7.76, 2.97, 17.22], [5.11, 2.55, 18.55], [7.73, 1.26, 19.0], [2.59, 4.47, 7.22], [3.85, 6.7, 8.75], [1.31, 6.69, 8.75], [5.16, 4.44, 8.75], [2.58, 4.45, 10.33], [2.58, 7.42, 10.84], [5.15, 5.94, 11.34], [1.29, 8.17, 12.91], [3.86, 8.17, 12.91], [2.57, 5.94, 12.91], [5.18, 6.0, 14.45], [2.55, 4.5, 14.92], [2.49, 7.38, 15.61], [6.49, 5.1, 16.98], [3.88, 5.13, 17.08], [5.22, 7.39, 16.94], [3.13, 7.36, 18.79], [5.45, 5.65, 18.96], [5.46, 0.83, 31.18], [4.72, 2.95, 30.44], [3.25, 1.25, 29.77], [4.73, 2.95, 28.16], [3.26, 1.25, 27.41], [5.46, 0.83, 26.69], [3.25, 1.25, 25.1], [5.46, 0.82, 24.42], [4.74, 2.97, 23.73], [5.48, 0.81, 22.11], [4.83, 2.94, 21.53], [3.31, 1.3, 20.8], [-3.36, 8.47, 31.18], [1.05, 1.68, 30.44], [4.72, 8.89, 29.77], [1.05, 1.67, 28.16], [4.73, 8.89, 27.41], [-3.36, 8.46, 26.69], [4.71, 8.88, 25.1], [-3.38, 8.45, 24.41], [1.07, 1.67, 23.67], [-3.35, 8.35, 22.09], [1.13, 1.58, 21.44], [9.88, 0.07, 20.68], [-0.42, 5.92, 31.18], [-1.16, 8.04, 30.44], [-2.63, 6.34, 29.77], [-1.15, 8.04, 28.16], [-2.62, 6.34, 27.41], [-0.42, 5.92, 26.69], [-2.6, 6.34, 25.1], [-0.4, 5.91, 24.36], [-1.16, 8.02, 23.69], [-0.39, 5.89, 21.93], [-1.14, 8.08, 21.48], [-2.68, 4.68, 19.01], [3.25, 7.19, 31.18], [7.66, 0.4, 30.44], [1.05, 7.62, 29.77], [7.67, 0.4, 28.16], [1.05, 7.62, 27.41], [3.26, 7.19, 26.69], [1.05, 7.6, 25.1], [3.24, 7.17, 24.35], [7.67, 0.4, 23.62], [3.18, 7.16, 22.02], [7.64, 0.36, 21.36], [0.8, 7.73, 20.44], [6.19, 4.65, 31.18], [5.46, 6.77, 30.44], [3.99, 5.07, 29.77], [5.46, 6.77, 28.16], [3.99, 5.07, 27.41], [6.2, 4.65, 26.69], [4.0, 5.08, 25.1], [6.22, 4.67, 24.4], [5.45, 6.75, 23.58], [6.27, 4.76, 22.01], [5.33, 6.8, 21.32], [4.11, 4.94, 20.64], [-1.16, 2.1, 31.18], [-1.89, 4.22, 30.44], [6.93, 2.52, 29.77], [-1.89, 4.22, 28.16], [6.93, 2.52, 27.41], [-1.15, 2.1, 26.69], [6.94, 2.54, 25.1], [-1.16, 2.11, 24.37], [-1.88, 4.26, 23.56], [-1.09, 2.16, 22.06], [-1.89, 4.29, 21.28], [7.04, 2.53, 20.77], [2.52, 3.37, 31.18], [1.78, 5.49, 30.44], [0.31, 3.8, 29.77], [1.79, 5.49, 28.16], [0.32, 3.8, 27.41], [2.52, 3.37, 26.69], [0.31, 3.8, 25.1], [2.52, 3.4, 24.38], [1.75, 5.48, 23.48], [2.49, 3.37, 22.01], [1.85, 5.47, 21.15], [2.51, 4.3, 18.83]], "relaxed_positions_A": [[0.01, 0.01, 7.22], [1.28, 2.24, 8.75], [-1.26, 2.24, 8.75], [-2.56, 8.89, 8.75], [-5.14, 8.91, 10.33], [0.0, 2.97, 10.84], [2.57, 1.48, 11.34], [-1.29, 3.71, 12.91], [1.29, 3.71, 12.91], [0.0, 1.49, 12.91], [2.49, 1.42, 14.47], [5.13, 8.9, 14.95], [-0.04, 3.05, 15.77], [3.77, 0.72, 17.0], [1.22, 0.74, 17.0], [2.49, 3.06, 16.93], [-0.23, 2.82, 19.18], [2.38, 1.86, 18.88], [-2.56, 4.47, 7.22], [-1.3, 6.7, 8.75], [-3.83, 6.69, 8.75], [0.01, 4.44, 8.75], [-2.57, 4.45, 10.33], [-2.57, 7.42, 10.84], [0.0, 5.94, 11.34], [-3.86, 8.17, 12.91], [-1.29, 8.17, 12.91], [-2.57, 5.94, 12.91], [-0.02, 5.92, 14.46], [-2.55, 4.42, 14.98], [-2.49, 7.35, 15.75], [1.19, 5.27, 17.29], [-1.29, 5.23, 17.29], [-0.05, 7.47, 17.23], [-2.85, 7.82, 19.15], [-0.34, 5.94, 19.58], [5.16, 0.01, 7.22], [6.42, 2.24, 8.75], [3.89, 2.24, 8.75], [2.59, 8.89, 8.75], [0.01, 8.91, 10.33], [5.15, 2.97, 10.84], [7.72, 1.48, 11.34], [3.86, 3.71, 12.91], [6.43, 3.71, 12.91], [5.15, 1.49, 12.91], [7.77, 1.45, 14.51], [-0.02, 8.89, 14.99], [5.12, 2.98, 15.44], [9.04, 0.67, 17.01], [6.44, 0.66, 16.98], [7.74, 2.95, 17.2], [5.1, 2.58, 18.58], [7.71, 1.26, 18.99], [2.59, 4.47, 7.22], [3.85, 6.7, 8.75], [1.31, 6.69, 8.75], [5.16, 4.44, 8.75], [2.58, 4.45, 10.33], [2.58, 7.42, 10.84], [5.15, 5.94, 11.34], [1.29, 8.17, 12.91], [3.86, 8.17, 12.91], [2.57, 5.94, 12.91], [5.16, 6.01, 14.48], [2.55, 4.49, 14.95], [2.48, 7.36, 15.63], [6.48, 5.08, 16.98], [3.86, 5.13, 17.11], [5.23, 7.4, 16.97], [3.11, 7.35, 18.84], [5.49, 5.69, 18.95], [5.46, 0.83, 31.23], [4.72, 2.95, 30.5], [3.25, 1.25, 29.82], [4.73, 2.95, 28.22], [3.25, 1.25, 27.46], [5.46, 0.83, 26.75], [3.25, 1.27, 25.15], [5.47, 0.82, 24.46], [4.76, 2.97, 23.75], [5.52, 0.84, 22.14], [4.86, 2.96, 21.53], [3.33, 1.32, 20.83], [-3.37, 8.47, 31.23], [1.04, 1.68, 30.5], [4.72, 8.89, 29.82], [1.05, 1.68, 28.22], [4.72, 8.89, 27.46], [-3.36, 8.47, 26.75], [4.71, 8.89, 25.15], [-3.37, 8.46, 24.46], [1.08, 1.68, 23.71], [-3.33, 8.38, 22.14], [1.14, 1.6, 21.48], [9.92, 0.06, 20.68], [-0.43, 5.92, 31.23], [-1.16, 8.04, 30.5], [-2.63, 6.35, 29.82], [-1.15, 8.04, 28.22], [-2.63, 6.35, 27.46], [-0.42, 5.92, 26.75], [-2.6, 6.34, 25.15], [-0.38, 5.92, 24.4], [-1.16, 8.03, 23.74], [-0.35, 5.91, 21.95], [-1.1, 8.11, 21.53], [-2.67, 4.7, 19.03], [3.25, 7.2, 31.23], [7.66, 0.41, 30.5], [1.05, 7.62, 29.82], [7.67, 0.4, 28.22], [1.05, 7.62, 27.46], [3.26, 7.19, 26.75], [1.06, 7.61, 25.15], [3.24, 7.19, 24.39], [7.68, 0.41, 23.64], [3.22, 7.18, 22.05], [7.68, 0.4, 21.38], [0.84, 7.78, 20.5], [6.19, 4.65, 31.23], [5.45, 6.77, 30.5], [3.99, 5.07, 29.82], [5.46, 6.77, 28.22], [3.99, 5.07, 27.46], [6.2, 4.65, 26.75], [4.0, 5.09, 25.14], [6.22, 4.68, 24.44], [5.46, 6.77, 23.63], [6.29, 4.74, 22.05], [5.39, 6.79, 21.36], [4.14, 4.96, 20.62], [-1.16, 2.1, 31.23], [-1.9, 4.22, 30.5], [6.93, 2.53, 29.82], [-1.89, 4.22, 28.22], [6.93, 2.53, 27.46], [-1.15, 2.1, 26.75], [6.94, 2.55, 25.15], [-1.16, 2.12, 24.42], [-1.86, 4.28, 23.61], [-1.07, 2.17, 22.1], [-1.86, 4.32, 21.32], [7.08, 2.58, 20.76], [2.52, 3.38, 31.23], [1.78, 5.5, 30.5], [0.31, 3.8, 29.82], [1.79, 5.5, 28.22], [0.31, 3.8, 27.46], [2.52, 3.38, 26.75], [0.32, 3.81, 25.14], [2.53, 3.4, 24.43], [1.77, 5.49, 23.52], [2.53, 3.39, 22.05], [1.89, 5.47, 21.2], [2.41, 4.31, 18.92]], "largest_force_eV_per_A": 0.03}, "notes_on_the_results": {"warnings": ["The joined cell has rearranged, moving an atom of Si in NiSi₂ by 2.7 Å, and another search could end elsewhere.", "The crystals have begun to react or mix, and the values include that. These atoms have lost at least half of their shortest bonds to their own crystal, and are bonded to the other: 2 Si of NiSi₂ (from Ni to Ni).", "Alone, the slab of LaNi₂ has rearranged, moving an atom of La by 3.1 Å. Its bare levels are that slab's, and the work is measured against it.", "The method joins the film to the table's slab again only where under 0.5 J/m² of work is left, so this joined cell is the search's own, and may not be the lowest. A lower one would have a higher work, and could have another line-up and dipole.", "The comparison with measurements had each search's own bare slabs and joined cell, so it doesn't test a work that is found this way."], "why_null": "Values of work_of_separation_J_per_m2 that aren't known to be sound are left out."}, "run_times": ["structure search with the learned potential PET-MAD and D3 (156 atoms): 527 s on 16 vCPUs (AMD EPYC).", "r²SCAN+rVV10 relaxation of a slab in our DFT code, 3 runs (84 to 156 atoms): 58 to 416 s each on 16 vCPUs (AMD EPYC).", "r²SCAN+rVV10 single point of a slab in our DFT code, 3 runs (84 to 156 atoms): 94 to 539 s each on 16 vCPUs (AMD EPYC).", "r²SCAN+rVV10 relaxation of a slab in our DFT code, 2 runs (72 atoms): 737 to 1,204 s each on 16 vCPUs (AMD EPYC, Intel Xeon).", "r²SCAN+rVV10 single point of a slab in our DFT code, 2 runs (72 atoms): 384 to 619 s each on 16 vCPUs (AMD EPYC).", "r²SCAN+rVV10 single point of the table's slab in our DFT code (72 atoms): 684 s on 16 vCPUs (AMD EPYC)."]}